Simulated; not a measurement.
{"formula": "SrCaCu4Al2", "space_group": "P-6m2", "property": "orbital make-up of the electronic states", "method": {"name": "r²SCAN, with Löwdin's projections of the states", "program": "our DFT code", "known_error": "In our tests on 61 crystals, our DFT code and VASP agreed within 0.05 eV on a centre and 1 point on a share nine times in ten, but another choice of orbitals often changes a share by 10 to 60% of itself, and typically moves a centre by 0.1 eV, or by 0.3 for an early metal's d and 0.7 for a metal's p."}, "notes": ["Our DFT code projects the states on free atoms' orbitals, made orthogonal by Löwdin's method, and our own script averages over energy, so counts and shares are approximate.", "A shell's centre is the mean energy of the middle 80% of its filled states, over all its element's atoms, and its marks are the means around their 10% and 90% points. Its count includes its share of the bonds, so a formally empty shell has one too.", "Energies are from the Fermi level, and states are counted down to −12 eV, or −17 for Al 3p. A shell may have gaps between its marks, so its centre is a mean and needn't be a level. Weight in a distant band can pull a mark far out, and the centre too.", "Densities of states are of both spins, and are converged to about 5%, except beside narrow peaks and in dips. Those at the Fermi level are averaged over about 0.1 eV, so beside a steep edge they take in its tail.", "The rest of the states lies in shells that aren't named, such as most elements' outer s, or in no orbital, as between the atoms. Most metals' empty p shells aren't projected on, so their neighbours' counts and shares take in part of that weight.", "The empty d shells of Sr and Ca are projected on for the shares, and not for the counts.", "The d shells of Sr and Ca are wide enough to take in part of the neighbours' states, so their weight at the Fermi level can be too high."], "values": {"filled_shells": {"Cu 3d": {"electrons_per_atom": 9.8, "centre_eV": -3.32, "lower_mark_eV": -4.2, "upper_mark_eV": -2.5}, "Al 3p": {"electrons_per_atom": 3.1, "centre_eV": -2.48, "lower_mark_eV": -5.4, "upper_mark_eV": -0.3}}, "states_at_the_fermi_level_per_eV_per_atom": 0.4, "mean_states_per_eV_per_atom_in_ranges_from_the_fermi_level": {"−1.5 to 0 eV": 0.43, "−0.3 to 0 eV": 0.45, "0 to 0.3 eV": 0.37, "0 to 1.5 eV": 0.43}, "shares_at_the_fermi_level_percent": {"Al 3p": 40, "Sr 4d": 15, "Cu 3d": 12, "Ca 3d": 10, "the rest": 23}, "states_at_the_fermi_level_per_eV_per_atom_of_its_element": {"Sr 4d": 0.48, "Ca 3d": 0.33, "Cu 3d": 0.097, "Al 3p": 0.64}}, "structure": {"cell": {"a": 4.238, "c": 10.386}, "sites": [["Sr", "1a", 0, 0, 0], ["Ca", "1d", "1/3", "2/3", 0.5], ["Cu", "2g", 0, 0, 0.2926], ["Cu", "2h", "1/3", "2/3", 0.2254], ["Al", "2i", "2/3", "1/3", 0.2611]], "relaxed_in": "r²SCAN", "starting_structure": "a calculated one from the Open Quantum Materials Database"}, "ground_state": {"method": "r²SCAN", "program": "our DFT code", "energy_above_hull_meV_per_atom": 1, "magnetic_order": "none"}, "notes_on_the_results": {"notes": ["Within 1.5 eV of the Fermi level the density of states, per eV and atom and averaged over about 0.1 eV, is highest (0.58) at +1.05 eV. Within 1.5 eV of the Fermi level it is lowest (0.34) at +1.35 eV."]}, "run_times": {"this_property": ["Our DFT code, r²SCAN single point with density of states, 2 runs (8 atoms, 400 k-points, 2,268-point k-mesh for the density of states): 61 to 64 s each on 4 vCPUs (AMD EPYC).", "Of these, the runs added for the analysis of the shells (methods run: r²SCAN) used 4.3 vCPU-minutes.", "Of these, the runs added for the analysis of the Fermi level (methods run: r²SCAN) used 4.1 vCPU-minutes.", "A calculation may also rest on runs that weren't added for it."]}}